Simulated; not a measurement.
{"formula": "C19H12INO", "space_group": "P2_1", "property": "band gap", "method": {"name": "HSE06, without phonons or spin–orbit coupling, but for the values that name the coupling", "program": "dft", "known_error": ""}, "notes": ["The change that spin–orbit coupling makes to the gap is from HSE06 made self-consistent with it."], "caution": "The crystal's structure or ground state is in some doubt; see the notes after the results.", "structure": {"cell": {"a": 7.591, "b": 7.867, "c": 12.563, "beta": 98.53}, "sites": [["C", "2a", -0.0185, 0, 0.2871], ["C", "2a", 0.0928, 0.6698, 0.5653], ["C", "2a", 0.0774, 0.1531, 0.4894], ["C", "2a", 0.1408, 0.5918, 0.6662], ["C", "2a", 0.1564, 0.6129, 0.0476], ["C", "2a", 0.1581, 0.9834, 0.3403], ["C", "2a", 0.1789, 0.723, 0.9661], ["C", "2a", 0.1972, 0.6676, 0.1551], ["C", "2a", 0.2053, 0.0588, 0.4438], ["C", "2a", 0.2425, 0.8898, 0.9879], ["C", "2a", 0.2548, 0.8303, 0.1813], ["C", "2a", 0.2729, 0.0024, 0.9048], ["C", "2a", 0.2788, 0.9456, 0.097], ["C", "2a", 0.2881, 0.8934, 0.2931], ["C", "2a", 0.3332, 0.1648, 0.9276], ["C", "2a", 0.3392, 0.1139, 0.1181], ["C", "2a", 0.3643, 0.2208, 0.0353], ["C", "2a", 0.3805, 0.0323, 0.4974], ["C", "2a", 0.499, 0.9412, 0.4497], ["H", "2a", 0.0567, 0.4374, 0.7898], ["H", "2a", 0.1079, 0.4851, 0.0301], ["H", "2a", 0.1158, 0.21, 0.5682], ["H", "2a", 0.1916, 0.7411, 0.53], ["H", "2a", 0.1475, 0.6827, 0.8829], ["H", "2a", 0.2763, 0.6022, 0.7074], ["H", "2a", 0.249, 0.9576, 0.8222], ["H", "2a", 0.3597, 0.248, 0.863], ["H", "2a", 0.365, 0.1591, 0.2004], ["H", "2a", 0.365, 0.4153, 0.5153], ["H", "2a", 0.4196, 0.0836, 0.5777], ["H", "2a", 0.4108, 0.3493, 0.0531], ["O", "2a", 0.4249, 0.2934, 0.6943], ["N", "2a", 0.4545, 0.8743, 0.3471], ["I", "2a", 0.1675, 0.4939, 0.2784]], "relaxed_in": "r²SCAN+rVV10", "starting_structure": "a measured one from the Crystallography Open Database"}, "values": {"band_gap_eV": 3.38, "gap_type": "direct", "valence_top_at": "Γ", "conduction_bottom_at": "Γ", "least_direct_gap_eV": 3.38, "band_gap_with_spin_orbit_eV": 3.37, "least_direct_gap_with_spin_orbit_eV": 3.37}, "ground_state": {"method": "r²SCAN+rVV10", "program": "dft", "energy_above_hull_meV_per_atom": 281, "band_gap_eV": 2.72, "band_gap_with_spin_orbit_eV": 2.7, "magnetic_order": "none"}, "notes_on_the_results": {"notes": ["The remaining notes are on the crystal's structure and ground state.", "Its volume ends 5% smaller and its cell's a ends 8% shorter than in the measured structure from which it began. The calculation leaves out thermal and zero-point expansion."]}, "run_times": {"this_property": ["HSE06 single point with band energies, 2 runs (68 atoms): 36 s (8 k-points, bands at 1 k-point) and 78 s (12 k-points, bands at 6 k-points) on 32 vCPUs (Intel Xeon).", "HSE06+SOC single point with band energies (68 atoms, 8 k-points, bands at 1 k-point): 2.0 min on 32 vCPUs (AMD EPYC).", "Together these used 2.1 vCPU-hours."]}}